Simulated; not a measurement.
{"material": "amorphous Nd₂Ti₂O₇ on monolayer WSe₂", "family": "amorphous insulators on monolayer channels", "design": {"channel": "WSe2", "host": "Ti", "guest": "Nd", "share": 0.5, "nitrogen": 0}, "what": "one cell of amorphous Nd₂Ti₂O₇", "formula": "Nd18Ti18O63", "method": "Quenched from the melt with the learned potential PET-MAD, which also gave the vibrations, and relaxed with its cell in r²SCAN (our DFT code). The gap with vibrations is from one snapshot, so its difference from the gap at rest is noisy. A gap is at Γ. It passes over one filled level for every 20 anions, and up to as many empty ones that are spread over fewer than ten atoms. The optical permittivity is from r²SCAN in VASP.", "check_against_measurements": {"summary": "This method failed its check, against 20 barriers for holes by photoemission on MoS₂ and WS₂ of one or more layers. A change of insulator was 1.31 eV off (root mean square), where 0.5 was allowed and predicting no change gives 1.28. The values were 1.0 eV off, and the worst, one each of TiO₂ and ZnO, 2.5 eV. Three changes of channel on silica were 0.95 eV off, against 0.57. Six conduction edges by internal photoemission were from 0.4 eV too low to 1.4 eV too high. These figures are from before hydrogen was tethered to the anions in the melt. The channel's gap, which the barrier for electrons subtracts, is unchecked, as are the density, the permittivity and the bonds.", "properties": {}}, "known_limit": "Where our DFT code holds a lanthanide's 4f shell in the core, it uses pslibrary's PAW files with an added f projector. That projector was set by agreement with VASP, so a repeat in VASP isn't wholly independent.", "caveats": ["The learned potential treated Nd as La. DFT has Nd with its 4f shell in the core, so the edges leave out any 4f levels.", "By our own rule, a cell is partly crystallised if its cations' strongest Bragg peak is over half a perfect crystal's. Glassy ones have 0.15 to 0.4 of it, and some lie between.", "The hybrid's gaps of these glasses can miss those of real films by about 2 eV either way. Silica's is 9.9 eV against a measured 8.9 (Afanas'ev and Stesmans, 2000)."], "quench_ps": 13.8, "partly_crystallised": false, "density_g_cm3": 5.234, "optical_permittivity_zz": 4.324, "gap_ev": {"r2scan": 3.629, "hse06": 4.714, "dielectric_dependent_pbe0": 5.303, "dielectric_dependent_pbe0_with_vibrations": 5.314}, "cations": {"Nd": {"anions_around": 7.167, "median_bond_angstrom": 2.447}, "Ti": {"anions_around": 4.944, "median_bond_angstrom": 1.875}}, "largest_force_left_ev_angstrom": 0.048, "structure_from_learned_potential": {"lattice_angstrom": [[11.39, 0.0, 0.0], [0.0, 11.39, 0.0], [0.0, 0.0, 11.39]], "sites_fractional": [["Nd", 0.819, 0.7299, 0.0554], ["O", 0.9249, 0.5641, 0.0718], ["O", 0.2946, 0.3624, 0.2333], ["Ti", 0.0394, 0.8636, 0.2475], ["Nd", 0.8018, 0.7305, 0.4329], ["Ti", 0.1982, 0.2056, 0.544], ["Ti", 0.5527, 0.1046, 0.9433], ["Nd", 0.1241, 0.2014, 0.2292], ["O", 0.1577, 0.8154, 0.9515], ["O", 0.9291, 0.3823, 0.4618], ["O", 0.2112, 0.0387, 0.5661], ["Ti", 0.4925, 0.7727, 0.5305], ["O", 0.4692, 0.4263, 0.603], ["O", 0.7219, 0.1926, 0.4048], ["O", 0.8425, 0.0649, 0.5567], ["Ti", 0.6071, 0.0867, 0.4509], ["Ti", 0.2994, 0.6379, 0.9033], ["O", 0.4731, 0.9601, 0.8803], ["Nd", 0.3931, 0.3681, 0.7758], ["Ti", 0.8359, 0.6944, 0.7265], ["O", 0.2457, 0.6348, 0.5257], ["O", 0.2337, 0.0728, 0.8614], ["O", 0.1274, 0.8291, 0.4308], ["O", 0.6964, 0.4878, 0.1155], ["Ti", 0.206, 0.4818, 0.1873], ["Nd", 0.5791, 0.5879, 0.2484], ["O", 0.3534, 0.7473, 0.7791], ["O", 0.6968, 0.0517, 0.901], ["Ti", 0.1022, 0.6692, 0.4049], ["Nd", 0.5872, 0.9078, 0.2106], ["Nd", 0.0228, 0.9593, 0.5654], ["O", 0.3689, 0.8561, 0.2074], ["O", 0.0114, 0.6079, 0.5298], ["O", 0.3599, 0.5945, 0.2387], ["Nd", 0.3495, 0.47, 0.4429], ["Nd", 0.6548, 0.4405, 0.5199], ["O", 0.4865, 0.095, 0.3473], ["Nd", 0.5429, 0.7553, 0.8696], ["O", 0.9544, 0.8774, 0.1167], ["O", 0.9767, 0.4234, 0.7208], ["Nd", 0.3032, 0.9537, 0.3899], ["O", 0.171, 0.3831, 0.5454], ["O", 0.2187, 0.5763, 0.0442], ["O", 0.8644, 0.8187, 0.6286], ["O", 0.8928, 0.1956, 0.8264], ["Ti", 0.7182, 0.362, 0.0213], ["Ti", 0.028, 0.4503, 0.5659], ["O", 0.9667, 0.6954, 0.317], ["O", 0.9384, 0.1708, 0.3456], ["O", 0.5236, 0.4029, 0.3386], ["O", 0.7699, 0.0387, 0.1826], ["O", 0.5911, 0.2615, 0.029], ["Ti", 0.3017, 0.7171, 0.1586], ["O", 0.082, 0.3955, 0.139], ["O", 0.8381, 0.2947, 0.0935], ["Ti", 0.8227, 0.0517, 0.3272], ["Nd", 0.729, 0.9725, 0.7081], ["O", 0.6168, 0.7693, 0.0535], ["O", 0.1939, 0.5969, 0.7832], ["O", 0.5259, 0.6273, 0.4674], ["O", 0.6969, 0.9636, 0.3974], ["O", 0.1224, 0.8223, 0.6949], ["O", 0.2863, 0.1746, 0.0804], ["O", 0.3713, 0.7484, 0.0105], ["O", 0.5691, 0.0716, 0.6031], ["O", 0.1446, 0.9877, 0.2374], ["Ti", 0.8491, 0.3242, 0.7607], ["O", 0.9611, 0.6756, 0.84], ["Nd", 0.8841, 0.0761, 0.9995], ["Nd", 0.466, 0.245, 0.2034], ["O", 0.2488, 0.1864, 0.3945], ["Nd", 0.0481, 0.4912, 0.9272], ["O", 0.7188, 0.7488, 0.2539], ["Nd", 0.8907, 0.4553, 0.2376], ["O", 0.1458, 0.5247, 0.332], ["O", 0.0308, 0.1896, 0.5701], ["O", 0.3461, 0.8358, 0.5761], ["Ti", 0.1941, 0.1991, 0.9495], ["O", 0.061, 0.1661, 0.0294], ["O", 0.7444, 0.7625, 0.8358], ["Ti", 0.244, 0.7197, 0.6623], ["O", 0.4949, 0.057, 0.0896], ["O", 0.1593, 0.7426, 0.2232], ["O", 0.7642, 0.5938, 0.6303], ["O", 0.3176, 0.224, 0.6449], ["O", 0.7798, 0.2915, 0.6192], ["O", 0.9269, 0.9269, 0.3601], ["O", 0.4967, 0.8603, 0.403], ["Nd", 0.3077, 0.9566, 0.021], ["O", 0.7612, 0.4055, 0.8687], ["O", 0.5925, 0.8198, 0.6459], ["Nd", 0.3772, 0.0344, 0.7071], ["O", 0.9467, 0.9365, 0.8459], ["O", 0.7481, 0.537, 0.3646], ["Ti", 0.884, 0.215, 0.505], ["O", 0.4265, 0.5506, 0.8858], ["O", 0.2059, 0.3444, 0.8865], ["Ti", 0.0495, 0.818, 0.8432], ["O", 0.4734, 0.1877, 0.8324]]}, "structure_after_r2scan": {"lattice_angstrom": [[11.723, 0.109, 0.421], [0.109, 11.348, -0.012], [0.421, -0.012, 10.666]], "sites_fractional": [["Nd", 0.8073, 0.702, 0.054], ["O", 0.9346, 0.5488, 0.0785], ["O", 0.294, 0.3798, 0.2548], ["Ti", 0.0531, 0.8631, 0.1874], ["Nd", 0.8072, 0.7063, 0.4386], ["Ti", 0.2163, 0.2027, 0.5295], ["Ti", 0.5504, 0.106, 0.9427], ["Nd", 0.0976, 0.1627, 0.2526], ["O", 0.1431, 0.8435, 0.0191], ["O", 0.9565, 0.387, 0.4452], ["O", 0.2138, 0.0456, 0.5847], ["Ti", 0.4913, 0.7595, 0.5476], ["O", 0.4613, 0.4244, 0.607], ["O", 0.6837, 0.2075, 0.4092], ["O", 0.8533, 0.0714, 0.5468], ["Ti", 0.5982, 0.0844, 0.4528], ["Ti", 0.3188, 0.6128, 0.9071], ["O", 0.4863, 0.9506, 0.8744], ["Nd", 0.3805, 0.3529, 0.7802], ["Ti", 0.8529, 0.7049, 0.7274], ["O", 0.2358, 0.6504, 0.5293], ["O", 0.233, 0.0676, 0.8693], ["O", 0.1242, 0.851, 0.4702], ["O", 0.701, 0.4921, 0.1079], ["Ti", 0.183, 0.4695, 0.2053], ["Nd", 0.5838, 0.5936, 0.2539], ["O", 0.391, 0.6961, 0.747], ["O", 0.6974, 0.0702, 0.8825], ["Ti", 0.0961, 0.705, 0.4113], ["Nd", 0.5887, 0.9019, 0.2147], ["Nd", 0.0303, 0.976, 0.6159], ["O", 0.3827, 0.851, 0.2048], ["O", 0.9942, 0.6306, 0.5284], ["O", 0.3811, 0.6055, 0.2552], ["Nd", 0.3505, 0.4832, 0.4462], ["Nd", 0.6351, 0.4097, 0.5051], ["O", 0.4796, 0.0744, 0.3545], ["Nd", 0.5476, 0.7526, 0.867], ["O", 0.9368, 0.8591, 0.0613], ["O", 0.9831, 0.4485, 0.7087], ["Nd", 0.3027, 0.9414, 0.395], ["O", 0.1822, 0.3765, 0.5404], ["O", 0.2222, 0.5649, 0.0575], ["O", 0.8692, 0.8274, 0.6157], ["O", 0.9126, 0.2233, 0.8096], ["Ti", 0.6947, 0.3612, 0.0136], ["Ti", 0.0483, 0.4682, 0.532], ["O", 0.9754, 0.7535, 0.3107], ["O", 0.895, 0.2058, 0.3183], ["O", 0.5181, 0.3962, 0.334], ["O", 0.7495, 0.0408, 0.1662], ["O", 0.5703, 0.2638, 0.0349], ["Ti", 0.3159, 0.7125, 0.1652], ["O", 0.0767, 0.3668, 0.1685], ["O", 0.8134, 0.2832, 0.071], ["Ti", 0.8161, 0.0564, 0.3077], ["Nd", 0.7223, 0.9644, 0.6941], ["O", 0.5992, 0.7393, 0.0692], ["O", 0.2046, 0.5952, 0.7959], ["O", 0.526, 0.6149, 0.4776], ["O", 0.7047, 0.9656, 0.4007], ["O", 0.1396, 0.8297, 0.7478], ["O", 0.2688, 0.1749, 0.0932], ["O", 0.3624, 0.7463, 0.9918], ["O", 0.5677, 0.0671, 0.6185], ["O", 0.1711, 0.9716, 0.2192], ["Ti", 0.8564, 0.3514, 0.7481], ["O", 0.965, 0.6916, 0.8595], ["Nd", 0.8713, 0.0914, 0.9826], ["Nd", 0.4384, 0.2362, 0.2207], ["O", 0.265, 0.1611, 0.3701], ["Nd", 0.06, 0.4979, 0.9128], ["O", 0.7245, 0.7465, 0.2571], ["Nd", 0.8738, 0.4138, 0.225], ["O", 0.132, 0.5345, 0.3597], ["O", 0.0481, 0.1759, 0.5076], ["O", 0.3483, 0.8494, 0.5919], ["Ti", 0.1793, 0.1931, 0.9621], ["O", 0.0462, 0.1481, 0.0434], ["O", 0.749, 0.7776, 0.8427], ["Ti", 0.251, 0.7279, 0.6744], ["O", 0.4882, 0.0541, 0.0963], ["O", 0.1771, 0.744, 0.2458], ["O", 0.7752, 0.6041, 0.647], ["O", 0.3387, 0.22, 0.6198], ["O", 0.793, 0.3077, 0.604], ["O", 0.9557, 0.9876, 0.271], ["O", 0.4993, 0.8405, 0.4047], ["Nd", 0.3141, 0.964, 0.0357], ["O", 0.7388, 0.4098, 0.8536], ["O", 0.6032, 0.8092, 0.6411], ["Nd", 0.3773, 0.0359, 0.7076], ["O", 0.9581, 0.9588, 0.8288], ["O", 0.7493, 0.5228, 0.3669], ["Ti", 0.8963, 0.2185, 0.4941], ["O", 0.4338, 0.5139, 0.9043], ["O", 0.1914, 0.3362, 0.883], ["Ti", 0.0355, 0.8362, 0.8986], ["O", 0.4575, 0.1817, 0.842]]}, "run_times": ["r²SCAN and HSE06 on the channel in our DFT code, 2 runs (3 to 12 atoms): 24 to 45 s each on 16 vCPUs (AMD EPYC, Intel Xeon).", "melt, quench and vibrations of the glass with PET-MAD, 6 runs (99 atoms): 1,005 to 1,833 s each on 4 vCPUs (AMD EPYC, Intel Xeon).", "r²SCAN relaxation of the glass in our DFT code, 6 runs (99 atoms): 163 to 929 s each on 16 vCPUs (AMD EPYC, Intel Xeon).", "levels of the glass in our DFT code, once with HSE06 and twice with dielectric-dependent PBE0, 6 runs (99 atoms): 254 to 757 s each on 16 vCPUs (AMD EPYC, Intel Xeon).", "melt and quench of the film with PET-MAD, 16 runs (133 atoms): 672 to 4,160 s each on 4 vCPUs (AMD EPYC, Intel Xeon).", "relaxation of the sheet on the film with PET-MAD and D3, 16 runs (169 atoms): 341 to 634 s each on 4 vCPUs (AMD EPYC, Intel Xeon).", "r²SCAN+rVV10 relaxation of the stack in our DFT code, 16 runs (169 atoms): 128 to 305 s each on 16 vCPUs (AMD EPYC, Intel Xeon)."]}